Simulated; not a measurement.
{"formula": "Nd4O4Se3", "space_group": "Amm2", "property": "lattice thermal conductivity", "of": {"temperature_K": 600}, "method": {"name": "the phonons' Boltzmann equation with three-phonon, four-phonon and isotope scattering, and wave-like tunnelling between branches, on forces from r²SCAN", "program": "Our DFT code, phono3py 4.13 and FourPhonon 1.3, with our own scripts for the force constants", "known_error": "In our test of r²SCAN near 300 K on 44 crystals that are bonded in three dimensions, it lay typically 13% above single crystals' measured values and 50% above polycrystals', and one in ten was off by a factor of 2."}, "notes": ["The conductivity is a mean over directions, for the perfect lattice as it is at 0 K, whether or not that survives to this temperature.", "The force constants were fitted to the forces in 128 randomly displaced supercells, with Born charges found by perturbation theory in our DFT code with r²SCAN.", "The strongest bonds set the cubic forces' share, which says little of a loosely held atom.", "The carriers' medians are weighted by the heat that each mode carries, and that of the free path needn't be the product of the other two. These medians follow whichever modes still carry the heat, so more scattering can raise them.", "The carriers' speed along a direction is only its part that way, and the figures that name no direction are of the mean.", "Branches are counted from the lowest at each wavevector.", "The phonons' mesh has 910 wavevectors, and a listed mode's share of the heat is that of all its equivalent wavevectors together. The modes nearest Γ also stand for the longer waves that the mesh misses, so their shares, and those of the lowest frequencies, depend on the mesh.", "Tunnelling between branches is in the conductivity, and is left out of the shares of the heat and of the medians.", "The 4f levels of Nd, which scatter phonons and hold heat in a real crystal, are left out.", "An element's sites are numbered in the order in which the structure lists them.", "Wavevectors q are in the reciprocal axes of the conventional cell.", "Our tests of these vibrations against measurement had no crystal with a partly filled 4f shell in the core.", "The remaining notes are on the crystal's structure and ground state.", "Nd is calculated as trivalent, with its 4f electrons held in the core, so their moment and levels are left out. Its PAW file is pslibrary's, regenerated with an added f projector that was set by agreement with VASP.", "The gap in r²SCAN is typically 20 to 30% too narrow, by our tests."], "values": {"conductivity_W_per_m_K": 2.6, "conductivity_by_axis_W_per_m_K": {"a": 2.9, "b": 3.5, "c": 1.4}, "isotopically_pure_conductivity_W_per_m_K": 2.6, "conductivity_in_100_nm_grains_W_per_m_K": 2.1, "conductivity_by_axis_within_one_100_nm_grain_W_per_m_K": {"a": 2.4, "b": 3.0, "c": 1.0}, "frequency_below_which_heat_is_carried_in_100_nm_grains_cm-1": {"50%": 67, "90%": 361}, "percent_of_heat_by_the_lowest_three_branches_in_100_nm_grains": 54, "lattice_thermal_diffusivity_mm2_per_s": 1.3, "isochoric_heat_capacity_MJ_per_m3_K": 1.99, "heat_carriers": {"median_free_path_nm": 9.3, "median_speed_km_per_s": 2.3, "median_lifetime_ps": 4.6, "percent_of_heat_capacity_that_carries_half_the_heat": 2.2}, "heat_carriers_along_the_best_direction": {"median_speed_km_per_s": 1.6, "median_lifetime_ps": 3.7, "percent_of_heat_capacity_that_carries_half_the_heat": 3.1}, "heat_carriers_along_the_worst_direction": {"median_speed_km_per_s": 1.8, "median_lifetime_ps": 11, "percent_of_heat_capacity_that_carries_half_the_heat": 0.24}, "frequency_below_which_heat_is_carried_cm-1": {"50%": 54, "90%": 316}, "percent_of_heat_by_frequency_cm-1": {"0 to 50": 46, "50 to 100": 31, "100 to 150": 9, "150 to 200": 3, "200 to 250": 0, "250 to 300": 0, "300 to 350": 2, "350 to 400": 4, "over 400": 4}, "percent_of_heat_by_branch": {"1": 22, "2": 21, "3": 19, "4": 7, "5": 4, "6": 4, "7 to 33": 23}, "modes_that_carry_the_most_heat": [{"branch": 3, "at": "q = (0, 1/13, 0)", "equivalent_wavevectors": 2, "frequency_cm-1": 33, "speed_km_per_s": 5.1, "lifetime_ps": 24, "percent_of_heat": 2.5}, {"branch": 3, "at": "q = (0, 0, 1/5)", "equivalent_wavevectors": 2, "frequency_cm-1": 23, "speed_km_per_s": 4.4, "lifetime_ps": 44, "percent_of_heat": 2.5}, {"branch": 3, "at": "q = (1/7, 0, 0)", "equivalent_wavevectors": 2, "frequency_cm-1": 27, "speed_km_per_s": 4.7, "lifetime_ps": 28, "percent_of_heat": 2.0}, {"branch": 3, "at": "q = (1/7, 0, 1/5)", "equivalent_wavevectors": 4, "frequency_cm-1": 31, "speed_km_per_s": 4.1, "lifetime_ps": 18, "percent_of_heat": 1.6}, {"branch": 2, "at": "q = (1/7, 0, 0)", "equivalent_wavevectors": 2, "frequency_cm-1": 15, "speed_km_per_s": 2.7, "lifetime_ps": 66, "percent_of_heat": 1.5}, {"branch": 1, "at": "q = (1/7, 0, 1/5)", "equivalent_wavevectors": 4, "frequency_cm-1": 19, "speed_km_per_s": 2.6, "lifetime_ps": 40, "percent_of_heat": 1.5}, {"branch": 2, "at": "q = (1/7, 1/13, 0)", "equivalent_wavevectors": 4, "frequency_cm-1": 25, "speed_km_per_s": 2.8, "lifetime_ps": 30, "percent_of_heat": 1.4}, {"branch": 2, "at": "q = (0, 1/13, 1/5)", "equivalent_wavevectors": 4, "frequency_cm-1": 21, "speed_km_per_s": 2.5, "lifetime_ps": 36, "percent_of_heat": 1.4}], "heat_capacity_weighted_anharmonic_linewidth_percent_of_frequency": 3.1, "cubic_forces_at_classical_thermal_displacements_percent_of_harmonic": 24, "four_phonon_percent_of_heat_carrying_phonons_scattering": 10, "tunnelling_percent_of_conductivity": 11}, "structure": {"cell": {"a": 8.494, "b": 4.016, "c": 12.955}, "sites": [["Nd", "2a", 0, 0, 0], ["Nd", "2b", 0.5, 0, 0.017], ["Nd", "4c", 0.2367, 0, 0.6827], ["O", "2a", 0, 0, 0.5875], ["O", "2b", 0.5, 0, 0.6151], ["O", "4c", 0.244, 0, 0.087], ["Se", "2a", 0, 0, 0.3112], ["Se", "4c", 0.3541, 0, 0.3551]], "relaxed_in": "r²SCAN", "starting_structure": "a measured one from the Crystallography Open Database"}, "ground_state": {"method": "r²SCAN", "program": "our DFT code", "energy_above_hull_meV_per_atom": 0, "magnetic_order_without_4f_moments": "none"}, "notes_on_the_results": {"notes": ["The conductivity would be 11% higher without four-phonon scattering, and 1% lower in the relaxation-time approximation.", "Our own correction for the longest sound waves, which phono3py's mesh samples poorly, gives 8% of the conductivity.", "The grains' walls are taken to scatter every phonon. The conductivity in grains includes 0.29 W/(m K) of tunnelling, which was calculated again with the walls' scattering added to the modes' widths. The values by axis within one grain include tunnelling.", "Tunnelling isn't calculated again for the mean values without four-phonon scattering and with one isotope of each element, but is held at 0.29 W/(m K).", "By the fitted force constants, the lowest optical mode at Γ is 47 cm⁻¹, moving the atoms mostly along a, with 70% of its kinetic energy on Se (48% on Se2 and 22% on Se1) and 26% on Nd (15% on Nd1); and the lowest mode of the waves that double the cell, at the zone-boundary point q = (0, 0, 1), is 27 cm⁻¹, moving the atoms mostly along a, with 68% of its kinetic energy on Nd (33% on Nd3 and 25% on Nd1) and 25% on Se (17% on Se2). Under 40 cm⁻¹ the fit can be off by tens of cm⁻¹, and can hide a weak instability. A mode can be low because its atoms are heavy, so these shares needn't show which atom is held most loosely.", "A separate calculation of its harmonic spectrum, by frozen waves, found no imaginary mode at its own wavevectors."]}, "run_times": {"this_property": ["Drawing of randomly displaced supercells: 1 s on 4 vCPUs (AMD EPYC).", "Our DFT code, r²SCAN single point, 130 runs: from 11 s (55 atoms, 6 k-points) to 56 s (55 atoms, 24 k-points) on 16 vCPUs (AMD EPYC), summing to 60 min.", "Our DFT code, r²SCAN single point, 2 runs (33 atoms, 2×2×2 k-mesh): 22 to 23 s each on 4 vCPUs (AMD EPYC).", "Our DFT code, r²SCAN DFPT permittivity and Born charges with their ground state (11 atoms, 80 k-points, 2,240-point k-mesh for the field's response in a reduced basis): 12 min on 16 vCPUs (AMD EPYC).", "phono3py and FourPhonon, phonon Boltzmann transport with three-phonon scattering and randomly sampled four-phonon processes, after a fit of force constants to given forces (11 atoms, 910 three-phonon q-points): 7.6 min on 16 vCPUs (AMD EPYC).", "Together these used 21 vCPU-hours."]}}